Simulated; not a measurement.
{"step": "CH3CH(CH3)NC(CH3)N* → CH3CH(CH2)NC(CH3)N* + H*", "face": "CoAl(110)", "about": "Part of a network of reactions for the thermal atomic layer deposition of CoAl on itself. The slab was cut from the crystal at rev-vdW-DF2's lattice (a = 2.839 Å), and is 6.2 Å thick, with its lowest 50% of atoms held and Al and Co outermost. It's the face that NiAl and RhAl have lowest in rev-vdW-DF2, and its surface energy is 5% above that of CoAl's own lowest, (210), at the middle of the film's range of chemical potentials. In rev-vdW-DF2's tests of this slab with Cl, CO and an adatom, a finer k-mesh than the energies' moved an energy of adsorption by up to 0.02 eV (0.8%), a wider cell (where the site was the same) by 0.006 eV (0.3%), and more held layers by 0.04 eV (1.9%), where the percentages are of those energies' mean size. The clean slab has no moment in rev-vdW-DF2, but r²SCAN+rVV10 has a magnetic state that is 41 meV an atom lower, which isn't used.", "method": "Plane-wave PAW DFT in our DFT code. rev-vdW-DF2 made the structures and vibrations, from starts that learned potentials proposed, and r²SCAN+rVV10, optB88-vdW and RPBE are single points on those structures. optB88-vdW is close kin to rev-vdW-DF2, so their agreement shows little, and RPBE has no dispersion, so it binds large fragments too weakly. A star marks what is adsorbed. Each fragment is alone in its cell on a clean face, where a film that grows is crowded and rough. Energies are electronic, with no zero-point energy unless they say so. The slab is Al32Co32, with its lowest 32 atoms held, in a cell of 0.91 nm² by 25 Å, with a dipole correction. Its k-mesh is 2×2 shifted for structures and 3×3 shifted for energies, which are extrapolated from a Gaussian smearing of 0.2 eV. Each energy had a search for lower electronic states. rev-vdW-DF2's also tested for a magnet, and the other methods have spin only where it found one. Wavenumbers are with the slab held still, so by the reduced mass the stretch of a bond to one of its atoms is too low, by up to about half where that atom is much the lighter. Reactants and products are each at their lowest found, and apart, from runs that aren't among those timed here. Atoms count as bonded within 1.22 times the sum of their covalent radii plus 0.1 Å, and hollows of different stacking aren't told apart.", "search": "The learned potential PET-MAD began 18 scans and 40 guesses with the bonds half made, and refined the lowest, which it also tried at 24 other places. Another learned potential climbed from 32 copies of the lowest tops. DFT tried 2 of the lowest paths, and a lower one may exist. Moves between sites and conformers are taken to be faster than the step. One calculator jumped between all these structures, which is the likely cause of any warning on its trajectory's energy.", "known_errors": ["Against 15 barriers of small molecules on Ru, Rh, Ir and NiAl, derived from measurements (three are those of functionals that match molecular beams, one of them RPBE), the mean absolute error was 0.41 eV (46% of the mean size) in rev-vdW-DF2, 0.50 (55%) in r²SCAN+rVV10, 0.35 (39%) in optB88-vdW and 0.16 (18%) in RPBE. On average rev-vdW-DF2 put the 7 from the gas 0.56 eV (77%) too low, the 5 splittings on the surface 0.29 eV (31%) too low and the 3 recombinations 0.28 eV (22%) too high. In rev-vdW-DF2, 29 differences between them of over 0.2 eV (0.87 on average) were 58% off, and 86% had the right sign. So rev-vdW-DF2 missed our pass mark (0.2 eV and 25%, with differences under 50% off and 85% right in sign). RPBE met it. Trends between faces are barely tested. No measured case had a halogen, a precursor or a large ligand, or was on Mo or a silicide.", "A random 162 steps were searched again on PET-MAD alone, about three times as hard and from another seed. In rev-vdW-DF2 its top was over 0.1 eV lower (about 14% of a typical barrier) in 24, and that much higher in 11. Only 10 of the lower ones were converged saddles that lead to the products, and those were at most 0.5 eV lower.", "As a test of the program alone, VASP made r²SCAN+rVV10 single points on the same structures for 1099 steps of smaller fragments without spin. Its barriers differed from our DFT code's by a mean 0.004 eV (0.6% of their mean size), and by at most 0.03."], "outcome": "The top is a saddle that was converged on DFT's forces, with a negative curvature along its mode. DFT relaxations from its two sides gave the structures before and after it. Those could stop at 0.05 eV/Å, so either may be a shelf and no true minimum.", "top_above_the_reactants_eV": {"rev-vdW-DF2": 0.53, "r²SCAN+rVV10": 0.31, "optB88-vdW": 0.72, "RPBE": 0.87, "range": "0.56 eV, 92% of their mean size (0.41 eV without RPBE)"}, "reaction_energy_eV": {"rev-vdW-DF2": -0.48, "r²SCAN+rVV10": -0.89, "optB88-vdW": -0.23, "RPBE": 0.13, "range": "1.02 eV, 236% of their mean size (0.66 eV without RPBE)", "signs": "differ, but only by RPBE's"}, "rates": {"about": "By transition-state theory, at kT/h over the highest in free energy of the top and the two sides, with no tunnelling, diffusion or count of equivalent paths. Where two fragments meet, a constant is per site, and is to be multiplied by both coverages. The adsorbate's atoms vibrate harmonically on a rigid slab, with imaginary modes and those under 50 cm⁻¹ raised to that, which understates the entropy of what is loosely bound.", "°C": [200, 300, 400], "forward": {"rev-vdW-DF2_zero_point_change_to_the_top_eV": -0.16, "rev-vdW-DF2_prefactor_over_the_top_at_300_°C_per_s": "4.1e+11", "log10_rate_constant_per_s": {"rev-vdW-DF2": [7.6, 8.3, 8.9], "r²SCAN+rVV10": [10.0, 10.3, 10.5], "optB88-vdW": [5.6, 6.7, 7.4], "RPBE": [4.0, 5.4, 6.3], "range": [6.0, 4.9, 4.2], "range_without_RPBE": [4.4, 3.6, 3.1]}}, "backward": {"rev-vdW-DF2_zero_point_change_to_the_top_eV": 0.03, "rev-vdW-DF2_prefactor_over_the_top_at_300_°C_per_s": "1.5e+13", "log10_rate_constant_per_s": {"rev-vdW-DF2": [2.1, 4.0, 5.4], "r²SCAN+rVV10": [0.1, 2.4, 4.0], "optB88-vdW": [2.7, 4.5, 5.9], "RPBE": [4.9, 6.4, 7.5], "range": [4.8, 4.0, 3.5], "range_without_RPBE": [2.6, 2.1, 1.9]}}}, "in_rev-vdW-DF2": {"apart": {"CH3CH(CH3)NC(CH3)N*": "N to 1 Al and 2 Co; N to 1 Al", "CH3CH(CH2)NC(CH3)N*": "C to 1 Al and 1 Co; H to 1 Co; N to 1 Al and 1 Co; C to 1 Co; N to 1 Al and 2 Co", "H*": "H to 2 Co"}, "along_the_path": {"before": {"eV_against_the_top_on_the_structures_mesh": -0.56, "parting_C14–H17_Å": 1.1, "bonded": "N to 1 Al and 2 Co; N to 1 Al"}, "top": {"eV_against_the_top_on_the_structures_mesh": 0.0, "parting_C14–H17_Å": 1.47, "bonded": "C to 1 Co (×2); N to 1 Al and 2 Co; N to 1 Al and 1 Co; H to 1 Co"}, "after": {"eV_against_the_top_on_the_structures_mesh": -0.53, "parting_C14–H17_Å": 2.37, "bonded": "C to 1 Co (×2); N to 1 Al and 2 Co; N to 1 Al and 1 Co; H to 1 Al and 2 Co"}}, "at_the_top": {"bonds_to_the_slab_Å": {"C5–Co(s)": [2.07], "N6–Al(s)": [1.87], "N6–Co(s)": [1.9, 2.05], "N7–Al(s)": [1.99], "N7–Co(s)": [2.29], "C14–Co(s)": [2.17], "H17–Co(s)": [1.56]}, "own_bonds_Å": {"C1–C5": 1.5, "C5–N6": 1.36, "C5–N7": 1.38, "N7–C8": 1.48, "C8–C10": 1.54, "C8–C14": 1.53}, "bader_charge_e": -1.66, "bader_charges_e": {"C1": 0.03, "C5": 0.79, "N6": -1.42, "N7": -1.27, "C8": 0.33, "C10": 0.02, "C14": -0.18}, "work_function_eV": {"clean": 5.0, "with_it": 3.79}, "d_band_centre_of_the_bonded_atoms_when_clean_eV": -0.72, "moment_of_the_cell_μB": 0.98, "largest_move_of_a_slab_atom_Å": 0.21, "wavenumbers_cm-1": "950i 73 122 133 148 185 221 258 278 297 305 366 389 441 462 528 558 606 624 720 829 893 950 988 996 1002 1044 1099 1136 1181 1267 1282 1308 1330 1354 1359 1384 1422 1427 1440 1452 1741 2838 2931 2941 2951 2989 2997 3014 3032 3045", "structure_Å": "C1 0.00 0.00 3.01; H2 0.36 0.53 3.91; H3 -0.19 -1.05 3.27; H4 -0.95 0.47 2.72; C5 0.99 0.15 1.90; N6 0.95 1.24 1.09; N7 2.08 -0.67 1.72; C8 2.35 -1.82 2.61; H9 1.45 -2.47 2.66; C10 2.71 -1.34 4.02; H11 3.54 -0.62 3.96; H12 1.87 -0.86 4.54; H13 3.04 -2.20 4.63; C14 3.53 -2.64 2.08; H15 4.46 -2.07 2.19; H16 3.64 -3.53 2.71; H17 3.05 -3.58 1.05; Co(s) 0.67 -0.43 -0.07; Al(s) -0.42 2.02 0.07; Co(s) 2.24 1.82 -0.18; Al(s) 3.18 -0.45 0.08; Co(s) 3.83 -2.82 -0.07"}}, "doubts": ["Some of these results are doubtful; see the notes after them."], "notes_on_the_results": {"doubts": ["The top has a moment, but r²SCAN+rVV10 would make the whole slab a magnet. So that method ran without spin, and its energy includes rev-vdW-DF2's change with spin, of -0.01 eV."]}, "run_times": ["a search for a fragment's poses with the learned potential PET-MAD (81 atoms): 586 s on 16 vCPUs (AMD EPYC).", "a search for a step's saddles with the learned potential PET-MAD (81 atoms): 919 s on 16 vCPUs (AMD EPYC).", "rev-vdW-DF2 search for a saddle and its ends in our DFT code, with the learned potential PET-MAD choosing the steps (81 atoms): 933 s on 16 vCPUs (Intel Xeon).", "rev-vdW-DF2 relaxation of a slab in our DFT code (64 atoms): 17 s on 16 vCPUs (AMD EPYC).", "rev-vdW-DF2 single point on a slab in our DFT code, with a search for lower electronic states, 4 runs (64 to 81 atoms): 11 to 891 s each on 16 vCPUs (AMD EPYC, Intel Xeon).", "r²SCAN+rVV10 single point on a slab in our DFT code, with a search for lower electronic states, 2 runs (64 to 81 atoms): 66 to 482 s each on 16 vCPUs (AMD EPYC, Intel Xeon).", "optB88-vdW single point on a slab in our DFT code, with a search for lower electronic states, 2 runs (64 to 81 atoms): 23 to 458 s each on 16 vCPUs (AMD EPYC).", "RPBE single point on a slab in our DFT code, with a search for lower electronic states, 2 runs (64 to 81 atoms): 18 to 818 s each on 16 vCPUs (AMD EPYC).", "searches for saddles and their ends with a learned potential, and not DFT (81 atoms): 27 s on one shared H100.", "rev-vdW-DF2 force constants of an adsorbate by finite differences in our DFT code, 3 runs (81 atoms): 459 to 674 s each on 16 vCPUs (AMD EPYC, Intel Xeon)."]}